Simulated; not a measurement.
{"formula": "Fe4O2(O3)(AsO4)3(O2)2", "space_group": "Cmm2", "property": "electric field gradients and quadrupole couplings", "method": {"name": "r²SCAN+U (U = 2.5 eV on Fe)", "program": "dft", "known_error": "In our tests on 74 crystals, none a known magnet or with a U, 83 quadrupole couplings lay typically 10% from the measured ones, but small ones can be far off, and in four salts with nearly degenerate d orbitals Fe's Mössbauer splittings were mostly 1.6 to 3 times too large."}, "notes": ["The gradients are for atoms at rest. Vzz is the tensor's principal value of largest size. A coupling is the size of eQVzz/h, for the isotope's tabulated quadrupole moment Q (Stone, IAEA, INDC(NDS)-0833, 2021). A site's number counts its element's sites in the structure's order.", "The gradients are those of the magnetic state, whose order, uneven filling of the orbitals or slight distortion can give a site a gradient or an asymmetry that the structure's symmetry forbids. Where it makes a site's atoms differ, the largest is given. An NQR line leaves out the hyperfine field of that order, which would split it.", "The remaining notes are on the crystal's structure and ground state.", "In our tests on oxides, the gap in r²SCAN with a U missed measured ones by 0.5 eV on average, and was about as often too wide as too narrow.", "r²SCAN+U can choose the wrong magnetic order, or give one to a crystal that really has none."], "caution": "Some of these results are doubtful; see the notes after them.", "values": {"sites": {"Fe1": {"Vzz_1e21_V_per_m2": 5.39, "asymmetry": 0.98}, "Fe2": {"Vzz_1e21_V_per_m2": -3.85, "asymmetry": 0.97}, "As1": {"Vzz_1e21_V_per_m2": -3.06, "asymmetry": 0.37, "Vzz_axis": "along c", "isotope": "75As", "quadrupole_coupling_size_MHz": 23.0, "highest_NQR_line_MHz": 11.7}, "As2": {"Vzz_1e21_V_per_m2": -3.25, "asymmetry": 0.5, "Vzz_axis": "at 40° to its shortest bond (to O)", "isotope": "75As", "quadrupole_coupling_size_MHz": 24.4, "highest_NQR_line_MHz": 12.7}, "O1": {"Vzz_1e21_V_per_m2": -14.9, "asymmetry": 0.76, "isotope": "17O", "quadrupole_coupling_size_MHz": 9.24, "highest_NQR_line_MHz": 2.54}, "O2": {"Vzz_1e21_V_per_m2": 9.78, "asymmetry": 0.05, "isotope": "17O", "quadrupole_coupling_size_MHz": 6.05, "highest_NQR_line_MHz": 1.81}, "O3": {"Vzz_1e21_V_per_m2": 13.7, "asymmetry": 0.16, "isotope": "17O", "quadrupole_coupling_size_MHz": 8.49, "highest_NQR_line_MHz": 2.53}, "O4": {"Vzz_1e21_V_per_m2": -30.7, "asymmetry": 0.58, "isotope": "17O", "quadrupole_coupling_size_MHz": 19.0, "highest_NQR_line_MHz": 5.38}, "O5": {"Vzz_1e21_V_per_m2": 12.9, "asymmetry": 0.25, "isotope": "17O", "quadrupole_coupling_size_MHz": 7.98, "highest_NQR_line_MHz": 2.36}, "O6": {"Vzz_1e21_V_per_m2": 14.8, "asymmetry": 0.0, "isotope": "17O", "quadrupole_coupling_size_MHz": 9.14, "highest_NQR_line_MHz": 2.74}, "O7": {"Vzz_1e21_V_per_m2": 14.4, "asymmetry": 0.01, "isotope": "17O", "quadrupole_coupling_size_MHz": 8.92, "highest_NQR_line_MHz": 2.67}, "O8": {"Vzz_1e21_V_per_m2": 13.4, "asymmetry": 0.21, "isotope": "17O", "quadrupole_coupling_size_MHz": 8.32, "highest_NQR_line_MHz": 2.47}, "O9": {"Vzz_1e21_V_per_m2": 12.7, "asymmetry": 0.32, "isotope": "17O", "quadrupole_coupling_size_MHz": 7.86, "highest_NQR_line_MHz": 2.31}}}, "structure": {"cell": {"a": 11.324, "b": 11.862, "c": 7.765}, "sites": [["Fe", "4d", 0.1924, 0, 0], ["Fe", "4e", 0, 0.1343, 0.2957], ["As", "2a", 0, 0, 0.6612], ["As", "4c", 0.25, 0.25, 0.1416], ["O", "2b", 0, 0.5, 0.2468], ["O", "4d", 0.092, 0, 0.1906], ["O", "4d", 0.1208, 0, 0.7855], ["O", "4d", 0.405, 0, 0.3306], ["O", "4e", 0, 0.1147, 0.5347], ["O", "4e", 0, 0.2393, 0.8838], ["O", "4e", 0, 0.3219, 0.7937], ["O", "8f", 0.1287, 0.2337, 0.2624], ["O", "8f", 0.2275, 0.3636, 0.0143]], "relaxed_in": "r²SCAN+U (U = 2.5 eV on Fe)", "starting_structure": "a calculated one from the Alexandria database"}, "ground_state": {"method": "r²SCAN+U", "program": "dft", "energy_above_hull_meV_per_atom": 107, "magnetic_order": "antiferromagnetic", "kind_of_order_is_decided_in_this_method": false}, "notes_on_the_results": {"notes": ["By Löwdin's projections, As1's p orbital along the axis of Vzz holds 0.67 electrons, and the two across it 0.63 each on average; As2's p orbital along the axis of Vzz holds 0.67 electrons, and the two across it 0.64 each on average. These counts move charge from anions to cations, so they compare only between sites with like neighbours, and to about 0.03 electron. In our tests an imbalance of under 0.2 electron followed the gradient poorly.", "Where the asymmetry is near 1, Vzz's sign and axis say little.", "The remaining notes are on the crystal's structure and ground state.", "The crystal's relaxation moved far from the starting structure.", "The crystal holds O₂ or O₃ units that are hardly reduced. They gain from oxygen's fitted energy without having reacted, so it looks more stable than it is.", "The magnetic order is undecided, since the lowest states are too close to rank with confidence."]}, "run_times": {"this_property": ["r²SCAN+U single point with electric field gradients (56 atoms, 54 k-points, spin-polarised): 3.3 min on 16 vCPUs (AMD EPYC).", "r²SCAN+U single point (56 atoms, 54 k-points, spin-polarised): 3.2 min on 16 vCPUs (AMD EPYC).", "Together these used 1.7 vCPU-hours."]}}